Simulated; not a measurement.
{"formula": "C3H7CoNO7", "space_group": "P2_12_12_1", "property": "magnetic ground state among collinear orders", "method": {"name": "r²SCAN+U+rVV10 (U = 2.3 eV on Co)", "program": "dft", "known_error": "On oxides and halides with a U in our tests, it told rightly whether a magnet has a net moment or is an antiferromagnet in 158 of 184, missed measured ordered moments by 0.3 μB on average, and gave an order to 10 of 11 that really have none. Its competing phases and elements may have used any of our builds. Put on one zero, their energies agreed within 0.13 meV per atom in nine of ten, but about one magnetic run in fifty ended in another state."}, "notes": ["The moments are spins alone, and a site's is that within a sphere whose radius is about 0.4 of its atom's shortest bond.", "In our tests on oxides, the gap in r²SCAN with a U missed measured ones by 0.5 eV on average, and was about as often too wide as too narrow."], "caution": "Some of these results are doubtful; see the notes after them.", "values": {"magnetic_order": "antiferromagnetic", "kind_of_order_is_decided_in_this_method": true, "net_moment_μB_per_formula_unit": 0.0, "site_moments_μB": {"Co": [2.62, -2.62]}, "list_of_orders": [{"order": "the ground state's order (spins opposed in all of the Co–Co pairs at 5.76 Å, all at 5.79 Å and none at 7.01 Å)", "energy_meV_per_magnetic_atom": -6.3}, {"order": "spins opposed in none of the Co–Co pairs at 5.76 Å, all at 5.79 Å and all at 7.01 Å", "energy_meV_per_magnetic_atom": -4.7}, {"order": "spins opposed in all of the Co–Co pairs at 5.76 Å, half at 5.79 Å and half at 7.01 Å", "energy_meV_per_magnetic_atom": -4.0}, {"order": "spins opposed in half of the Co–Co pairs at 5.76 Å, none at 5.79 Å and half at 7.01 Å", "energy_meV_per_magnetic_atom": -3.5}, {"order": "parallel spins", "energy_meV_per_magnetic_atom": 0}]}, "structure": {"cell": {"a": 7.638, "b": 7.727, "c": 12.762}, "sites": [["N", "4a", -0.0008, 0.134, 0.2683], ["H", "4a", 0.0471, 0.659, 0.719], ["H", "4a", 0.0587, 0.1029, 0.3391], ["H", "4a", 0.092, 0.7313, 0.2193], ["H", "4a", 0.0933, 0.1737, 0.2137], ["H", "4a", 0.0935, 0.8091, 0.0402], ["H", "4a", 0.205, 0.5281, 0.2909], ["H", "4a", 0.2317, 0.7109, 0.4664], ["Co", "4a", 0.0606, 0.9931, 0.5864], ["C", "4a", 0.078, 0.2227, 0.7636], ["C", "4a", 0.1848, 0.2777, 0.0363], ["C", "4a", 0.1815, 0.7856, 0.973], ["O", "4a", 0.043, 0.3578, 0.0401], ["O", "4a", 0.0848, 0.4867, 0.2735], ["O", "4a", 0.1054, 0.3683, 0.8054], ["O", "4a", 0.1443, 0.6681, 0.9096], ["O", "4a", 0.1857, 0.1184, 0.4643], ["O", "4a", 0.1851, 0.1483, 0.7039], ["O", "4a", 0.2398, 0.182, 0.1098]], "relaxed_in": "r²SCAN+U+rVV10 (U = 2.3 eV on Co)", "starting_structure": "a measured one from the Crystallography Open Database"}, "ground_state": {"method": "r²SCAN+U+rVV10", "program": "dft", "energy_above_hull_meV_per_atom": 222}, "notes_on_the_results": {"notes": ["By their coarse meshes of k-points, the list's energies can be several meV off.", "Spins are opposed in all of the Co–Co pairs at 5.76 Å and in all at 5.79 Å. The spins form alternating (010) layers, 3.9 Å apart.", "This is the lowest state found from 12 collinear starts. The list's distances and energies, per Co, are from rougher runs with fewer k-points, on the structure relaxed from parallel spins. With the full k-points, and relaxed only where that promised a gain, this state lies 6.3 meV per Co below parallel spins. Relaxing this order promised next to no gain, so its structure is the one to which the parallel start relaxed. The list leaves out further states, from −3.2 up.", "The electrons with a U may settle in several states, and this is the lowest that a search found in this cell."]}}